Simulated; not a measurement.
{"formula": "K4Hf5O12", "space_group": "P-3m1", "property": "lattice thermal conductivity", "of": {"temperature_K": 600}, "method": {"name": "the phonons' Boltzmann equation with three-phonon, four-phonon and isotope scattering, and wave-like tunnelling between branches, on forces from r²SCAN", "program": "The DFT code, phono3py 4.13 and FourPhonon 1.3, with our own scripts for the force constants", "known_error": "In our test of r²SCAN near 300 K on 7 crystals with such strongly damped phonons, it was typically a factor of 1.4 from the measured value, and mostly too low."}, "notes": ["The crystal is taken as perfectly ordered, and any mixing of its elements on one kind of site, as in a solid solution, would usually lower the conductivity, and greatly if their masses differ widely.", "The conductivity is a mean over directions, for the perfect lattice as it is at 0 K, whether or not that survives to this temperature.", "The force constants were fitted to the forces in 68 randomly displaced supercells, with Born charges found by perturbation theory with r²SCAN.", "The strongest bonds set the cubic forces' share, which says little of a loosely held atom.", "The carriers' medians are weighted by the heat that each mode carries, and that of the free path needn't be the product of the other two. These medians follow whichever modes still carry the heat, so more scattering can raise them.", "Branches are counted from the lowest at each wavevector.", "The phonons' mesh has 245 wavevectors, and a listed mode's share of the heat is that of all its equivalent wavevectors together. The modes nearest Γ also stand for the longer waves that the mesh misses, so their shares, and those of the lowest frequencies, depend on the mesh.", "Tunnelling between branches is in the conductivity, and is left out of the shares of the heat and of the medians.", "An element's sites are numbered in the order in which the structure lists them.", "Wavevectors q are in the reciprocal axes of the conventional cell.", "The values leave out spin–orbit coupling.", "The remaining notes are on the crystal's structure and ground state.", "The gap in r²SCAN is typically 20 to 30% too narrow, by our tests."], "caution": "Some of these results are doubtful; see the notes after them.", "values": {"conductivity_W_per_m_K": 2.2, "conductivity_by_axis_W_per_m_K": {"a": 2.4, "b": 2.4, "c": 1.8}, "isotopically_pure_conductivity_W_per_m_K": 2.2, "conductivity_in_100_nm_grains_W_per_m_K": 2.0, "conductivity_by_axis_within_one_100_nm_grain_W_per_m_K": {"a": 2.2, "b": 2.2, "c": 1.6}, "frequency_below_which_heat_is_carried_in_100_nm_grains_cm-1": {"50%": 64, "90%": 272}, "percent_of_heat_by_the_lowest_three_branches_in_100_nm_grains": 46, "lattice_thermal_diffusivity_mm2_per_s": 0.82, "isochoric_heat_capacity_MJ_per_m3_K": 2.72, "heat_carriers": {"median_free_path_nm": 9.1, "median_speed_km_per_s": 2.6, "median_lifetime_ps": 3.3, "percent_of_heat_capacity_that_carries_half_the_heat": 0.89}, "frequency_below_which_heat_is_carried_cm-1": {"50%": 62, "90%": 258}, "percent_of_heat_by_frequency_cm-1": {"0 to 50": 29, "50 to 100": 45, "100 to 150": 7, "150 to 200": 5, "200 to 250": 3, "250 to 300": 4, "300 to 350": 2, "over 350": 4}, "percent_of_heat_by_branch": {"1": 22, "2": 24, "3": 3, "4": 21, "5": 1, "6": 5, "7 to 63": 24}, "modes_that_carry_the_most_heat": [{"branch": 4, "at": "q = (1/7, 0, 0)", "equivalent_wavevectors": 6, "frequency_cm-1": 57, "speed_km_per_s": 5.8, "lifetime_ps": 5.6, "percent_of_heat": 8.4}, {"branch": 2, "at": "q = (1/7, 0, 0)", "equivalent_wavevectors": 6, "frequency_cm-1": 31, "speed_km_per_s": 3.0, "lifetime_ps": 11, "percent_of_heat": 4.4}, {"branch": 4, "at": "q = (1/7, 0, 1/5)", "equivalent_wavevectors": 6, "frequency_cm-1": 63, "speed_km_per_s": 4.7, "lifetime_ps": 4.7, "percent_of_heat": 3.6}, {"branch": 1, "at": "q = (1/7, 0, 0)", "equivalent_wavevectors": 6, "frequency_cm-1": 24, "speed_km_per_s": 2.6, "lifetime_ps": 12, "percent_of_heat": 3.5}, {"branch": 2, "at": "q = (1/7, 0, 1/5)", "equivalent_wavevectors": 6, "frequency_cm-1": 37, "speed_km_per_s": 3.4, "lifetime_ps": 6.2, "percent_of_heat": 2.6}, {"branch": 4, "at": "q = (0, 0, 1/5)", "equivalent_wavevectors": 2, "frequency_cm-1": 40, "speed_km_per_s": 6.0, "lifetime_ps": 4.3, "percent_of_heat": 2.5}, {"branch": 1, "at": "q = (1/7, 0, 1/5)", "equivalent_wavevectors": 6, "frequency_cm-1": 33, "speed_km_per_s": 2.7, "lifetime_ps": 9.5, "percent_of_heat": 2.5}, {"branch": 1, "at": "q = (0, 1/7, 1/5)", "equivalent_wavevectors": 6, "frequency_cm-1": 36, "speed_km_per_s": 2.9, "lifetime_ps": 7.5, "percent_of_heat": 2.2}], "heat_capacity_weighted_anharmonic_linewidth_percent_of_frequency": 6.4, "cubic_forces_at_classical_thermal_displacements_percent_of_harmonic": 20, "four_phonon_percent_of_heat_carrying_phonons_scattering": 15, "tunnelling_percent_of_conductivity": 31}, "structure": {"cell": {"a": 5.786, "c": 10.372}, "sites": [["K", "2c", 0, 0, 0.3221], ["K", "2d", "1/3", "2/3", 0.1126], ["Hf", "1a", 0, 0, 0], ["Hf", "2d", "1/3", "2/3", 0.4762], ["Hf", "2d", "1/3", "2/3", 0.7835], ["O", "6i", 0.1651, 0.8349, 0.8787], ["O", "6i", 0.4904, 0.5096, 0.6227]], "relaxed_in": "r²SCAN", "starting_structure": "a calculated one from the Materials Project"}, "ground_state": {"method": "r²SCAN", "program": "dft", "energy_above_hull_meV_per_atom": 0, "magnetic_order": "none"}, "notes_on_the_results": {"notes": ["The conductivity would be 17% higher without four-phonon scattering, and 3% lower in the relaxation-time approximation.", "Our own correction for the longest sound waves, which phono3py's mesh samples poorly, gives 11% of the conductivity.", "The grains' walls are taken to scatter every phonon. The conductivity in grains includes 0.70 W/(m K) of tunnelling, which was calculated again with the walls' scattering added to the modes' widths. The values by axis within one grain include tunnelling.", "Tunnelling isn't calculated again for the mean values without four-phonon scattering and with one isotope of each element, but is held at 0.70 W/(m K).", "By the fitted force constants, the lowest optical mode at Γ is 6 cm⁻¹, moving the atoms mostly perpendicular to c, with 100% of its kinetic energy on O (79% on O2 and 21% on O1); and the lowest mode of the waves that double the cell, at A, is 35 cm⁻¹, moving the atoms mostly perpendicular to c, with 71% of its kinetic energy on Hf (44% on Hf3 and 27% on Hf1), 16% on K (11% on K2) and 12% on O (11% on O1). Under 40 cm⁻¹ the fit can be off by tens of cm⁻¹, and can hide a weak instability. A mode can be low because its atoms are heavy, so these shares needn't show which atom is held most loosely.", "At 600 K its phonons are strongly damped. Heat then also shifts their frequencies, which is left out, and can change the value by a third or more.", "The fitted force constants give no imaginary phonon.", "Its harmonic spectrum, by frozen waves, leaves it unsettled whether any mode is imaginary. The lowest came out at 2i cm⁻¹ at Γ."]}, "run_times": {"this_property": ["Drawing of randomly displaced supercells: 2 s on 4 vCPUs (AMD EPYC).", "r²SCAN single point, 12 runs: from 14 s (63 atoms, 3 k-points) to 87 s (105 atoms, 6 k-points) on 4 vCPUs, summing to 6.3 min.", "r²SCAN single point, 3 runs (105 atoms, 6 k-points): 3 s each on one H100 GPU, summing to 10 s.", "r²SCAN single point, 57 runs: from 7 s (84 atoms, 3 k-points) to 45 s (105 atoms, 6 k-points) on 16 vCPUs, summing to 20 min.", "r²SCAN DFPT permittivity and Born charges with their ground state (21 atoms, 36 k-points, further k-points of its own for the field's response): 34 s on 4 vCPUs (AMD EPYC 9R45).", "phono3py and FourPhonon, phonon Boltzmann transport with three-phonon scattering and randomly sampled four-phonon processes, after a fit of force constants to given forces (21 atoms, 245 three-phonon q-points): 2.8 min on 16 vCPUs (AMD EPYC).", "Together these used 6.4 vCPU-hours and 10 s of an H100."]}}